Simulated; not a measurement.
{"step": "CHC(O)CF2O* → CHC(CF2)O* + O*", "face": "Cu(111)", "about": "Part of a network of reactions for the thermal atomic layer deposition of Cu on itself. The slab was cut from the crystal at rev-vdW-DF2's lattice (a = 3.608 Å), and is 6.2 Å thick, with its lowest 50% of atoms held. In rev-vdW-DF2's tests of this slab with Cl, CO and an adatom, a finer k-mesh than the energies' moved an energy of adsorption by up to 0.02 eV (1.4%), a wider cell (where the site was the same) by 0.03 eV (2.2%), and more held layers by 0.04 eV (3.0%), where the percentages are of those energies' mean size.", "method": "Plane-wave PAW DFT in our DFT code. rev-vdW-DF2 made the structures and vibrations, from starts that learned potentials proposed, and r²SCAN+rVV10, optB88-vdW and RPBE are single points on those structures. optB88-vdW is close kin to rev-vdW-DF2, so their agreement shows little, and RPBE has no dispersion, so it binds large fragments too weakly. A star marks what is adsorbed. Each fragment is alone in its cell on a clean face, where a film that grows is crowded and rough. Energies are electronic, with no zero-point energy unless they say so. The slab is Cu64, with its lowest 32 atoms held, in a cell of 0.90 nm² by 25 Å, with a dipole correction. Its k-mesh is 2×2 shifted for structures and 4×4 shifted for energies, which are extrapolated from a Gaussian smearing of 0.2 eV. Each energy had a search for lower electronic states. rev-vdW-DF2's also tested for a magnet, and the other methods have spin only where it found one. Wavenumbers are with the slab held still, so by the reduced mass the stretch of a bond to one of its atoms is too low, by up to about half where that atom is much the lighter. Reactants and products are each at their lowest found, and apart, from runs that aren't among those timed here. Atoms count as bonded within 1.22 times the sum of their covalent radii plus 0.1 Å, and hollows of different stacking aren't told apart.", "search": "The learned potential PET-MAD began 18 scans and 40 guesses with the bonds half made, and refined the lowest, which it also tried at 24 other places. Another learned potential climbed from 32 copies of the lowest tops. DFT tried 3 of the lowest paths, and a lower one may exist. Moves between sites and conformers are taken to be faster than the step. One calculator jumped between all these structures, which is the likely cause of any warning on its trajectory's energy.", "known_errors": ["Against 15 barriers of small molecules on Ru, Rh, Ir and NiAl, derived from measurements (three are those of functionals that match molecular beams, one of them RPBE), the mean absolute error was 0.41 eV (46% of the mean size) in rev-vdW-DF2, 0.50 (55%) in r²SCAN+rVV10, 0.35 (39%) in optB88-vdW and 0.16 (18%) in RPBE. On average rev-vdW-DF2 put the 7 from the gas 0.56 eV (77%) too low, the 5 splittings on the surface 0.29 eV (31%) too low and the 3 recombinations 0.28 eV (22%) too high. In rev-vdW-DF2, 29 differences between them of over 0.2 eV (0.87 on average) were 58% off, and 86% had the right sign. So rev-vdW-DF2 missed our pass mark (0.2 eV and 25%, with differences under 50% off and 85% right in sign). RPBE met it. Trends between faces are barely tested. No measured case had a halogen, a precursor or a large ligand, or was on Mo or a silicide.", "A random 162 steps were searched again on PET-MAD alone, about three times as hard and from another seed. In rev-vdW-DF2 its top was over 0.1 eV lower (about 14% of a typical barrier) in 24, and that much higher in 11. Only 10 of the lower ones were converged saddles that lead to the products, and those were at most 0.5 eV lower.", "As a test of the program alone, VASP made r²SCAN+rVV10 single points on the same structures for 1099 steps of smaller fragments without spin. Its barriers differed from our DFT code's by a mean 0.004 eV (0.6% of their mean size), and by at most 0.03."], "outcome": "The top is a saddle that was converged on DFT's forces, with a negative curvature along its mode. DFT relaxations from its two sides gave the structures before and after it. Those could stop at 0.05 eV/Å, so either may be a shelf and no true minimum.", "top_above_the_reactants_eV": {"rev-vdW-DF2": 1.55, "r²SCAN+rVV10": 1.71, "optB88-vdW": 1.5, "RPBE": 1.49, "range": "0.22 eV, 14% of their mean size (0.21 eV without RPBE)"}, "reaction_energy_eV": {"rev-vdW-DF2": 1.33, "r²SCAN+rVV10": 1.47, "optB88-vdW": 1.3, "RPBE": 1.11, "range": "0.36 eV, 28% of their mean size (0.17 eV without RPBE)", "signs": "agree"}, "rates": {"about": "By transition-state theory, at kT/h over the highest in free energy of the top and the two sides, with no tunnelling, diffusion or count of equivalent paths. Where two fragments meet, a constant is per site, and is to be multiplied by both coverages. The adsorbate's atoms vibrate harmonically on a rigid slab, with imaginary modes and those under 50 cm⁻¹ raised to that, which understates the entropy of what is loosely bound.", "°C": [200, 300, 400], "forward": {"rev-vdW-DF2_zero_point_change_to_the_top_eV": -0.04, "rev-vdW-DF2_prefactor_over_the_top_at_300_°C_per_s": "1.3e+13", "log10_rate_constant_per_s": {"rev-vdW-DF2": [-3.0, -0.1, 1.9], "r²SCAN+rVV10": [-4.7, -1.6, 0.7], "optB88-vdW": [-2.5, 0.3, 2.3], "RPBE": [-2.4, 0.4, 2.3], "range": [2.3, 2.0, 1.6], "range_without_RPBE": [2.2, 1.9, 1.6]}}, "backward": {"rev-vdW-DF2_zero_point_change_to_the_top_eV": -0.02, "rev-vdW-DF2_prefactor_over_the_top_at_300_°C_per_s": "2.3e+12", "log10_rate_constant_per_s": {"rev-vdW-DF2": [10.2, 10.6, 10.9], "r²SCAN+rVV10": [10.0, 10.4, 10.7], "optB88-vdW": [10.4, 10.8, 11.0], "RPBE": [8.5, 9.2, 9.7], "range": [1.9, 1.6, 1.3], "range_without_RPBE": [0.4, 0.4, 0.3]}}}, "in_rev-vdW-DF2": {"apart": {"CHC(O)CF2O*": "C to 3 Cu; C to 1 Cu; O to 2 Cu (×2)", "CHC(CF2)O*": "C to 2 Cu; O to 2 Cu", "O*": "O to 3 Cu"}, "along_the_path": {"before": {"eV_against_the_top_on_the_structures_mesh": -1.49, "parting_C5–O6_Å": 1.32, "bonded": "C to 2 Cu; C to 1 Cu; O to 2 Cu; O to 1 Cu"}, "top": {"eV_against_the_top_on_the_structures_mesh": 0.0, "parting_C5–O6_Å": 2.31, "bonded": "C to 2 Cu; O to 1 Cu; O to 3 Cu"}, "after": {"eV_against_the_top_on_the_structures_mesh": -0.23, "parting_C5–O6_Å": 4.16, "bonded": "C to 2 Cu; O to 1 Cu; O to 3 Cu"}}, "at_the_top": {"bonds_to_the_slab_Å": {"C1–Cu(s)": [2.01, 2.04], "O4–Cu(s)": [1.95], "O6–Cu(s)": [1.89, 1.94, 1.99]}, "own_bonds_Å": {"C1–H2": 1.1, "C1–C3": 1.42, "C3–O4": 1.32, "C3–C5": 1.43, "C5–F7": 1.31, "C5–F8": 1.31}, "bader_charge_e": -1.59, "bader_charges_e": {"C1": -0.35, "H2": 0.04, "C3": 0.68, "O4": -1.09, "C5": 1.32, "O6": -0.94, "F7": -0.62, "F8": -0.63}, "work_function_eV": {"clean": 5.02, "with_it": 4.98}, "d_band_centre_of_the_bonded_atoms_when_clean_eV": -2.44, "largest_move_of_a_slab_atom_Å": 0.28, "wavenumbers_cm-1": "220i 61 92 131 144 162 200 304 347 371 379 460 491 560 602 620 752 802 1030 1194 1284 1300 1362 2990", "structure_Å": "C1 0.00 0.00 1.67; H2 0.86 0.33 2.28; C3 -0.59 -1.21 2.12; O4 -1.77 -1.67 1.72; C5 0.12 -2.15 2.93; O6 0.47 -3.70 1.25; F7 -0.49 -3.05 3.66; F8 1.35 -1.93 3.35; Cu(s) -0.82 1.18 0.27; Cu(s) 0.54 -0.94 -0.06; Cu(s) -2.25 -0.95 -0.03; Cu(s) 0.44 -5.38 0.18; Cu(s) -0.96 -3.20 0.04; Cu(s) 1.80 -3.14 0.03"}}, "run_times": ["a search for a fragment's poses with the learned potential PET-MAD (72 atoms): 596 s on 16 vCPUs (AMD EPYC).", "a search for a step's saddles with the learned potential PET-MAD (72 atoms): 888 s on 16 vCPUs (AMD EPYC).", "rev-vdW-DF2 search for a saddle and its ends in our DFT code, with the learned potential PET-MAD choosing the steps (72 atoms): 575 s on 16 vCPUs (AMD EPYC).", "rev-vdW-DF2 relaxation of a slab in our DFT code (64 atoms): 33 s on 16 vCPUs (AMD EPYC).", "rev-vdW-DF2 single point on a slab in our DFT code, with a search for lower electronic states, 3 runs (64 to 72 atoms): 22 to 346 s each on 16 vCPUs (AMD EPYC).", "r²SCAN+rVV10 single point on a slab in our DFT code, with a search for lower electronic states, 2 runs (64 to 72 atoms): 210 to 230 s each on 16 vCPUs (AMD EPYC).", "optB88-vdW single point on a slab in our DFT code, with a search for lower electronic states, 2 runs (64 to 72 atoms): 73 to 90 s each on 16 vCPUs (AMD EPYC, Intel Xeon).", "RPBE single point on a slab in our DFT code, with a search for lower electronic states, 2 runs (64 to 72 atoms): 50 to 52 s each on 16 vCPUs (AMD EPYC).", "searches for saddles and their ends with a learned potential, and not DFT (72 atoms): 16 s on one shared H100.", "rev-vdW-DF2 force constants of an adsorbate by finite differences in our DFT code, 2 runs (72 atoms): 416 to 578 s each on 16 vCPUs (AMD EPYC, Intel Xeon)."]}